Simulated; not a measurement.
{"property": "energy of a planar fault in a random alloy", "host": "Si", "host_structure": "diamond-cubic", "alloy": "Si(1−x)Ge(x) at x = 0.083", "fault": "intrinsic stacking fault on (1 1 1)", "series": ["The intrinsic stacking fault on (1 1 1) in diamond-cubic Si(1−x)Ge(x)", "The intrinsic stacking fault on (1 1 1) in diamond-cubic Si with a guest on a twelfth of the sites of Si"], "definition": "The energy is the excess over the same cell before it slips, for each unit of area. It's the mean over six planes, each slipped in turn in its three directions, with no atoms changing places, and so with no segregation. The alloy is taken as random, in the host's structure, and needn't be stable so.", "method": "r²SCAN, with plane waves and PAW, in a leaning periodic cell of 144 atoms with no vacuum, and one fault in its 19 Å. The cell is a special quasirandom one of our own making, with as many guests in each plane, annealed so that their pairs, and the changes in those on slipping, are near a random alloy's. Its volume and atoms were relaxed. After each slip the atoms and the cell's height relaxed again. The plane waves faded out smoothly about a cutoff of 360 eV, with Gaussian smearing of 0.02 eV, and energies are taken to zero width. It was relaxed on 2×2×1 k-points, and its energy is on 3×3×2. The DFT code's search for lower electronic states ran on each final structure, and included magnetic ones. HSE06 and PBEsol repeated every slip as single points on r²SCAN's structures, at 300 and 300 eV. The structures were scaled by 0.998 for PBEsol, which brings the pure host to that functional's own volume. HSE06 took the coarser mesh, and its energies add r²SCAN's change from that to the finer one. There is no spin–orbit coupling, and no vibration or temperature. r²SCAN took 3 such cells, from different seeds, and the energy is their mean. The other methods took the first alone, and add r²SCAN's change from that to the mean. The details below are the first's.", "known_errors": "The changes from the pure host missed their check against six measured alloys, of Cu, Ag, Ni and Ge. All fell, as measured, but five fell too far, and the median error was 91% (19 mJ/m²). In Cu that can take the energy below zero, where the measured ones stay positive. The one semiconductor was GeSi, whose measured change is within its own error. Real alloys needn't be random. Denser k-meshes moved three metallic alloys' energies by about 2 mJ/m² or less, which is up to a third of a small one. Six pure metals in this short cell were within 3 mJ/m² of their own records, which is 16% for Ag. Dilute cells from different seeds can be alike, and then understate the error.", "fault_energy_mJ_per_m2": {"r2SCAN": 55.4, "HSE06": 52.6, "PBEsol": 36.1}, "agreement": "The methods agree on the sign. They span 19.3, or 40% of their mean size.", "by_cell_r2SCAN_mJ_per_m2": [55.6, 55.4, 55.3], "by_slip_mJ_per_m2": {"r2SCAN": [55.8, 55.7, 55.1, 55.6, 56.2, 55.6, 55.5, 55.8, 55.8, 55.4, 55.7, 55.4, 55.0, 55.8, 55.6, 55.8, 55.5, 54.8], "HSE06": [53.0, 52.9, 52.0, 52.8, 53.4, 52.7, 52.7, 53.1, 53.0, 52.5, 53.0, 52.8, 52.2, 53.0, 52.8, 53.0, 52.6, 51.8], "PBEsol": [36.5, 36.4, 35.6, 36.3, 36.8, 36.2, 36.2, 36.5, 36.5, 36.0, 36.4, 36.3, 35.7, 36.4, 36.2, 36.5, 36.1, 35.4]}, "standard_deviation_of_single_slips_r2SCAN_mJ_per_m2": 0.3, "at_the_fault_r2SCAN": {"on_the_coarser_mesh_mJ_per_m2": 55.7, "expansion_along_the_normal_ang": 0.04, "bonds_across_a_plane": {"Ge–Ge": {"count": 0.2, "mean_ang": 2.443}, "Ge–Si": {"count": 5.7, "mean_ang": 2.399}, "Si–Si": {"count": 30.2, "mean_ang": 2.361}}}, "before_the_slip_r2SCAN": {"a_ang": 5.461, "a_over_the_host's": 1.0031, "bonds_in_the_cell": {"Ge–Ge": {"count": 2.0, "mean_ang": 2.437}, "Ge–Si": {"count": 44.0, "mean_ang": 2.395}, "Si–Si": {"count": 242.0, "mean_ang": 2.359}}, "mean_bader_charges_e": {"Si": 0.03, "Ge": -0.36}, "cell_ang": [[11.585, -6.689, 0.0], [0.0, 13.378, 0.0], [0.0, 0.0, 18.919]], "atoms_ang": ["Si 1.931 1.115 0.394", "Si 3.873 4.447 0.394", "Si 5.788 1.119 0.393", "Si 7.729 4.446 0.394", "Si 9.654 1.113 0.395", "Si 0.002 11.139 0.398", "Si 1.924 7.816 0.389", "Si 3.849 -2.219 0.395", "Ge 5.799 7.808 0.402", "Si 7.694 -2.204 0.376", "Si 9.662 -5.607 0.405", "Si 0.022 4.471 0.394", "Si 1.930 1.115 2.758", "Si 3.897 4.439 2.749", "Si 5.787 1.118 2.756", "Si 7.729 4.459 2.755", "Si 9.660 1.121 2.759", "Si -0.001 11.150 2.761", "Si 1.933 7.842 2.743", "Si 3.851 -2.225 2.757", "Si 5.793 7.798 2.798", "Ge 7.711 -2.228 2.770", "Si 9.655 -5.588 2.763", "Si -0.017 4.444 2.743", "Si 3.861 2.225 3.549", "Si 5.802 5.565 3.555", "Si 7.720 2.230 3.532", "Si 9.656 5.569 3.547", "Si 0.002 8.927 3.546", "Si 1.925 -1.114 3.548", "Si 3.864 8.929 3.551", "Si 5.755 -1.098 3.558", "Si 7.728 -4.489 3.568", "Si 9.678 -1.101 3.551", "Si -0.004 2.224 3.542", "Ge 1.939 5.577 3.515", "Si 3.866 2.222 5.913", "Si 5.800 5.575 5.917", "Si 7.718 2.259 5.885", "Si 9.656 5.581 5.908", "Si -0.001 8.923 5.908", "Si 1.927 -1.117 5.911", "Si 3.862 8.924 5.911", "Si 5.759 -1.127 5.910", "Si 7.728 -4.462 5.924", "Si 9.679 -1.128 5.907", "Si -0.001 2.221 5.904", "Ge 1.937 5.574 5.951", "Si 0.001 -0.001 6.691", "Si 1.930 3.306 6.713", "Si 3.852 -0.003 6.704", "Si 5.791 3.348 6.699", "Ge 7.719 0.004 6.697", "Si 9.650 3.351 6.659", "Si -0.023 6.709 6.721", "Si 1.933 10.032 6.698", "Si 3.894 6.710 6.713", "Si 5.792 -3.347 6.701", "Si 7.727 6.687 6.705", "Si 9.662 -3.350 6.702", "Si 0.008 0.036 9.049", "Si 1.929 3.338 9.068", "Si 3.863 -0.001 9.064", "Si 5.785 3.341 9.061", "Si 7.716 -0.006 9.096", "Ge 9.624 3.327 9.052", "Si -0.004 6.690 9.076", "Si 1.966 10.018 9.056", "Si 3.869 6.693 9.066", "Si 5.797 -3.345 9.066", "Si 7.719 6.693 9.066", "Si 9.654 -3.340 9.065", "Si 1.942 1.117 9.855", "Si 3.857 4.459 9.819", "Si 5.787 1.117 9.861", "Si 7.689 4.475 9.864", "Si 9.648 1.082 9.878", "Ge 0.030 11.164 9.865", "Si 1.934 7.798 9.855", "Si 3.874 -2.228 9.851", "Si 5.791 7.806 9.854", "Si 7.722 -2.233 9.853", "Si 9.654 -5.572 9.842", "Si 0.000 4.458 9.845", "Si 1.938 1.101 12.213", "Ge 3.858 4.456 12.219", "Si 5.791 1.116 12.222", "Si 7.731 4.462 12.221", "Si 9.654 1.120 12.231", "Si 0.010 11.146 12.259", "Si 1.922 7.809 12.220", "Si 3.863 -2.229 12.214", "Si 5.771 7.795 12.211", "Si 7.722 -2.200 12.211", "Si 9.682 -5.592 12.199", "Si -0.013 4.461 12.205", "Si 3.859 2.199 13.021", "Si 5.818 5.583 13.017", "Si 7.721 2.233 13.007", "Si 9.664 5.570 13.010", "Si -0.002 8.917 13.017", "Si 1.937 -1.117 13.019", "Si 3.854 8.921 13.000", "Si 5.789 -1.110 13.004", "Ge 7.727 -4.459 13.006", "Si 9.651 -1.107 13.006", "Si 0.012 2.227 12.966", "Si 1.895 5.585 13.009", "Si 3.869 2.228 15.379", "Si 5.824 5.562 15.370", "Si 7.729 2.228 15.368", "Si 9.658 5.565 15.372", "Si 0.001 8.914 15.378", "Si 1.938 -1.114 15.379", "Si 3.859 8.950 15.358", "Si 5.793 -1.105 15.367", "Si 7.711 -4.462 15.400", "Si 9.643 -1.107 15.367", "Ge 0.000 2.221 15.361", "Si 1.900 5.565 15.363", "Si 0.001 -0.033 16.172", "Si 1.952 3.354 16.169", "Si 3.864 0.001 16.168", "Si 5.805 3.338 16.155", "Si 7.719 0.007 16.156", "Si 9.655 3.339 16.160", "Si -0.012 6.686 16.167", "Si 1.928 10.038 16.156", "Ge 3.860 6.691 16.155", "Si 5.784 -3.329 16.156", "Si 7.739 6.684 16.168", "Si 9.629 -3.331 16.136", "Si 0.008 -0.013 18.532", "Si 1.940 3.344 18.530", "Si 3.860 0.005 18.528", "Si 5.799 3.343 18.517", "Si 7.719 0.016 18.519", "Si 9.659 3.339 18.525", "Si -0.001 6.694 18.529", "Si 1.932 10.038 18.517", "Si 3.838 6.675 18.548", "Si 5.776 -3.311 18.512", "Si 7.749 6.662 18.522", "Ge 9.650 -3.346 18.521"]}, "run_times": ["r²SCAN relaxation of the perfect crystal, in the DFT code (2 atoms): 6 s on 8 vCPUs (AMD EPYC).", "r²SCAN relaxation and single point of the perfect alloy, in the DFT code, 3 runs (144 atoms): 276 to 349 s each on 16 vCPUs (AMD EPYC).", "r²SCAN relaxation and single point of the alloy, slipped on one plane, in the DFT code, 54 runs (144 atoms): 196 to 352 s each on 16 vCPUs (AMD EPYC).", "HSE06 single points on r²SCAN's structures, in the DFT code (144 atoms): 121 s on one H200.", "PBEsol search for the perfect crystal's volume, in the DFT code (2 atoms): 4 s on 8 vCPUs (AMD EPYC).", "PBEsol single points on r²SCAN's structures, in the DFT code, 19 runs (144 atoms): 86 to 137 s each on 16 vCPUs (AMD EPYC)."]}